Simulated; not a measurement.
{"formula": "Ag5AuSn", "space_group": "C2/c", "property": "plasma frequency and Fermi velocity", "method": {"name": "r²SCAN", "program": "The DFT code and BoltzTraP2 26.3.1", "known_error": "In our tests on 28 metals, its plasma frequencies missed the measured ones by 13% in the median and were mostly too high, most of all in the magnets Fe and FeSn, at 1.7 and 2.6 times the measured."}, "notes": ["BoltzTraP2 interpolated the bands from 5131 irreducible k-points. The sums over the Fermi surface are at 300 K, without spin–orbit coupling. The plasma frequency is Drude's, unscreened. All electrons are taken to have one mean free path λ, which isn't calculated. Correlations that make electrons heavier are left out."], "values": {"plasma_frequency_eV": 5.68, "rms_fermi_velocity_1e5_m_per_s": 9.11, "resistivity_times_mean_free_path_1e-16_ohm_m2": 14.8, "lowest_plasma_frequency_eV": 5.23, "highest_plasma_frequency_eV": 6.07, "resistivity_times_mean_free_path_along_best_axis_1e-16_ohm_m2": 13.2, "resistivity_times_mean_free_path_along_worst_axis_1e-16_ohm_m2": 17.4}, "structure": {"cell": {"a": 6.675, "b": 7.847, "c": 10.509, "beta": 107.48}, "sites": [["Ag", "4e", 0, 0.6472, 0.25], ["Ag", "8f", 0.1006, 0.0359, 0.644], ["Ag", "8f", 0.1773, 0.3988, 0.5453], ["Au", "4c", 0.25, 0.25, 0], ["Sn", "4e", 0, 0.285, 0.25]], "relaxed_in": "r²SCAN", "starting_structure": "a calculated one from the Alexandria database"}, "ground_state": {"method": "r²SCAN", "program": "dft", "energy_above_hull_meV_per_atom": 87, "magnetic_order": "none"}, "notes_on_the_results": {"notes": ["The plasma frequency is 6.07 eV at 6° from the normal to the bc plane, 5.70 along b and 5.23 at 6° from c, with a root mean square of 5.68. On their own k-mesh, these sums have 0.28 states per eV and atom at the Fermi level.", "The resistivity times λ is 13.2 × 10⁻¹⁶ Ω m² at 7° from the normal to the bc plane, 14.3 along b and 17.4 at 7° from c, with a harmonic mean of 14.8."]}, "run_times": {"this_property": ["r²SCAN single point with band energies, 19 runs (14 atoms, 192 k-points): from 19 s (bands at 570 k-points) to 1.7 min (bands at 320 k-points) on 16 vCPUs, summing to 17 min.", "BoltzTraP2, band interpolation and Boltzmann transport, 4 runs (14 atoms, 7 bands): from 8 s (88 irreducible k-points) to 24 s (1,783 irreducible k-points) on 4 vCPUs (AMD EPYC), summing to 57 s.", "BoltzTraP2, band interpolation and Boltzmann transport (14 atoms, 7 bands, 5,131 irreducible k-points): 60 s on 32 vCPUs (AMD EPYC).", "Together these used 5.1 vCPU-hours."]}}